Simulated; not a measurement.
{"formula": "La2Ir2In3", "space_group": "C2/m", "property": "Bader charges", "method": {"name": "r²SCAN, with Bader's analysis of the density", "program": "our DFT code", "known_error": "In our tests on over 100 crystals, our DFT code's and VASP's mean charges of an element differed by 0.01 e in the median, and by about 0.3 e at most, in perchlorates, where our DFT code's match a calculation with all the electrons."}, "notes": ["Sites are numbered by element in the order of the structure's list, and are given only where an element's atoms differ by 0.05 e or more.", "A Bader charge is not an oxidation state: in a salt it's usually smaller, and in an alloy it also counts how the atoms share the space.", "Our own script averages the atoms' charges, and gives any maximum of the density on a bond between two like atoms of a non-metal or metalloid to those atoms.", "Electrons between the atoms, as in an electride, count as an atom's unless the density has a maximum there.", "The values leave out spin–orbit coupling."], "values": {"mean_charges_e": {"La": 1.44, "Ir": -1.54, "In": 0.07}, "charges_of_unlike_sites_e": {"In1": 0.21, "In2": 0.0}, "mean_basin_volumes_Å3": {"La": 22.5, "Ir": 26.3, "In": 22.2}}, "structure": {"cell": {"a": 10.581, "b": 4.431, "c": 7.65, "beta": 113.49}, "sites": [["La", "4i", 0.3535, 0, 0.217], ["Ir", "4i", 0.3575, 0, 0.8026], ["In", "2a", 0, 0, 0], ["In", "4i", 0.1352, 0, 0.444]], "relaxed_in": "r²SCAN", "starting_structure": "a calculated one from the Alexandria database"}, "ground_state": {"method": "r²SCAN", "program": "our DFT code", "energy_above_hull_meV_per_atom": 52, "magnetic_order": "none"}, "run_times": {"this_property": ["Our DFT code, r²SCAN single point with Bader charges (7 atoms, 525 k-points): 34 s on 4 vCPUs (AMD EPYC)."]}}